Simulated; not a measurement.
{"step": "Ta(CH3)4Cl* + H* → Ta(CH3)3Cl* + CH4*", "face": "Al₃Ta(110)", "about": "Part of a network of reactions for the thermal atomic layer deposition of Al3Ta on itself. The slab was cut from the crystal at rev-vdW-DF2's lattice (a = 3.846, c = 8.550 Å), and is 8.1 Å thick, with its lowest 57% of atoms held and Al outermost. In rev-vdW-DF2 it had the lowest surface energy of 23 endings of 9 low-index faces that aren't polar, each in its smallest cell, at chemical potentials midway between those of the film's equilibria with its two neighbouring solids. In rev-vdW-DF2's tests of this slab with Cl, CO and an adatom, a finer k-mesh than the energies' moved an energy of adsorption by up to 0.01 eV (0.7%), a wider cell (where the site was the same) by 0.01 eV (0.6%), and more held layers by 0.04 eV (2.3%), where the percentages are of those energies' mean size.", "method": "Plane-wave PAW DFT in our DFT code. rev-vdW-DF2 made the structures and vibrations, from starts that learned potentials proposed, and r²SCAN+rVV10, optB88-vdW and RPBE are single points on those structures. optB88-vdW is close kin to rev-vdW-DF2, so their agreement shows little, and RPBE has no dispersion, so it binds large fragments too weakly. A star marks what is adsorbed. Each fragment is alone in its cell on a clean face, where a film that grows is crowded and rough. Energies are electronic, with no zero-point energy unless they say so. The slab is Al66Ta18, with its lowest 48 atoms held, in a cell of 1.40 nm² by 27.5 Å, with a dipole correction. Its k-mesh is 2×2 shifted for structures and 3×3 for energies, which are extrapolated from a Gaussian smearing of 0.2 eV. Each energy had a search for lower electronic states. rev-vdW-DF2's also tested for a magnet, and the other methods have spin only where it found one. Wavenumbers are with the slab held still, so by the reduced mass the stretch of a bond to one of its atoms is too low, by up to about half where that atom is much the lighter. Reactants and products are each at their lowest found, and apart, from runs that aren't among those timed here. Atoms count as bonded within 1.22 times the sum of their covalent radii plus 0.1 Å, and hollows of different stacking aren't told apart.", "search": "The learned potential PET-MAD began 18 scans and 40 guesses with the bonds half made, and refined the lowest, which it also tried at 24 other places. Another learned potential climbed from 32 copies of the lowest tops. DFT tried 3 of the lowest paths, and a lower one may exist. Moves between sites and conformers are taken to be faster than the step. One calculator jumped between all these structures, which is the likely cause of any warning on its trajectory's energy.", "known_errors": ["Against 15 barriers of small molecules on Ru, Rh, Ir and NiAl, derived from measurements (three are those of functionals that match molecular beams, one of them RPBE), the mean absolute error was 0.41 eV (46% of the mean size) in rev-vdW-DF2, 0.50 (55%) in r²SCAN+rVV10, 0.35 (39%) in optB88-vdW and 0.16 (18%) in RPBE. On average rev-vdW-DF2 put the 7 from the gas 0.56 eV (77%) too low, the 5 splittings on the surface 0.29 eV (31%) too low and the 3 recombinations 0.28 eV (22%) too high. In rev-vdW-DF2, 29 differences between them of over 0.2 eV (0.87 on average) were 58% off, and 86% had the right sign. So rev-vdW-DF2 missed our pass mark (0.2 eV and 25%, with differences under 50% off and 85% right in sign). RPBE met it. Trends between faces are barely tested. No measured case had a halogen, a precursor or a large ligand, or was on Mo or a silicide.", "In all 26 whole reactions that were checked against tabulated enthalpies (of metal halides, carbonyls and RuO₄), all four methods put the way from the gaseous precursor to the film too far uphill, by a mean 1.6 to 1.9 eV a molecule (47% to 57% of the mean size). Their spread doesn't show this error, and how it's shared among the steps is unknown.", "A random 162 steps were searched again on PET-MAD alone, about three times as hard and from another seed. In rev-vdW-DF2 its top was over 0.1 eV lower (about 14% of a typical barrier) in 24, and that much higher in 11. Only 10 of the lower ones were converged saddles that lead to the products, and those were at most 0.5 eV lower.", "As a test of the program alone, VASP made r²SCAN+rVV10 single points on the same structures for 1099 steps of smaller fragments without spin. Its barriers differed from our DFT code's by a mean 0.004 eV (0.6% of their mean size), and by at most 0.03."], "outcome": "The top is a saddle that was converged on DFT's forces, with a negative curvature along its mode. DFT relaxations from its two sides gave the structures before and after it. Those could stop at 0.05 eV/Å, so either may be a shelf and no true minimum.", "top_above_the_reactants_eV": {"r²SCAN+rVV10": 0.58, "optB88-vdW": 0.64, "RPBE": 0.4}, "reaction_energy_eV": {"rev-vdW-DF2": -1.36, "r²SCAN+rVV10": -1.38, "optB88-vdW": -1.34, "RPBE": -1.84, "range": "0.50 eV, 34% of their mean size (0.04 eV without RPBE)", "signs": "agree"}, "rates": {"about": "By transition-state theory, at kT/h over the highest in free energy of the top and the two sides, with no tunnelling, diffusion or count of equivalent paths. Where two fragments meet, a constant is per site, and is to be multiplied by both coverages. The adsorbate's atoms vibrate harmonically on a rigid slab, with imaginary modes and those under 50 cm⁻¹ raised to that, which understates the entropy of what is loosely bound.", "°C": [200, 300, 400], "forward": {"rev-vdW-DF2_zero_point_change_to_the_top_eV": 0.0, "rev-vdW-DF2_prefactor_over_the_top_at_300_°C_per_s": "3.5e+13", "log10_rate_constant_per_s": {"rev-vdW-DF2": [7.0, 8.2, 9.0], "r²SCAN+rVV10": [7.3, 8.4, 9.2], "optB88-vdW": [6.6, 7.9, 8.7], "RPBE": [9.2, 10.0, 10.5], "range": [2.6, 2.1, 1.8], "range_without_RPBE": [0.7, 0.5, 0.5]}}, "backward": {"rev-vdW-DF2_zero_point_change_to_the_top_eV": -0.03, "rev-vdW-DF2_prefactor_over_the_top_at_300_°C_per_s": "3.9e+09", "log10_rate_constant_per_s": {"rev-vdW-DF2": [-10.9, -7.4, -5.0], "r²SCAN+rVV10": [-10.9, -7.4, -5.0], "optB88-vdW": [-11.1, -7.6, -5.1], "RPBE": [-13.9, -9.9, -7.0], "range": [3.0, 2.5, 2.0], "range_without_RPBE": [0.2, 0.2, 0.1]}}}, "in_rev-vdW-DF2": {"apart": {"Ta(CH3)4Cl*": "Ta to 4 Al and 1 Ta; C to 1 Al (×3); Cl to 1 Al", "H*": "H to 2 Al", "Ta(CH3)3Cl*": "Ta to 4 Al and 1 Ta; C to 1 Al (×3); Cl to 1 Al", "CH4*": "no bond to the slab"}, "along_the_path": {"before": {"eV_against_the_top_on_the_structures_mesh": -0.78, "parting_Ta1–C2_Å": 2.26, "forming_C2–H19_Å": 2.35, "bonded": "Ta to 4 Al and 1 Ta; C to 1 Al (×2); Cl to 1 Al; H to 1 Al"}, "top": {"eV_against_the_top_on_the_structures_mesh": 0.0, "parting_Ta1–C2_Å": 2.48, "forming_C2–H19_Å": 1.35, "bonded": "Ta to 4 Al and 1 Ta; C to 1 Al (×2); Cl to 1 Al"}, "after": {"eV_against_the_top_on_the_structures_mesh": -1.99, "parting_Ta1–C2_Å": 5.89, "forming_C2–H19_Å": 1.1, "bonded": "Ta to 4 Al and 1 Ta; C to 1 Al (×3); Cl to 1 Al"}}, "at_the_top": {"bonds_to_the_slab_Å": {"Ta1–Al(s)": [2.81, 2.88, 3.0, 3.26], "Ta1–Ta(s)": [2.96], "C10–Al(s)": [2.07], "C14–Al(s)": [2.12], "Cl18–Al(s)": [2.25]}, "own_bonds_Å": {"Ta1–C2": 2.48, "Ta1–C6": 2.34, "Ta1–C10": 2.57, "Ta1–H12": 2.19, "Ta1–C14": 2.41, "Ta1–Cl18": 2.68, "Ta1–H19": 1.88, "C2–H19": 1.35}, "bader_charge_e": -1.7, "bader_charges_e": {"Ta1": 1.37, "C2": -0.25, "C6": -0.38, "C10": -0.76, "C14": -0.75, "Cl18": -0.78}, "work_function_eV": {"clean": 4.01, "with_it": 4.17}, "d_band_centre_of_the_bonded_atoms_when_clean_eV": 0.47, "largest_move_of_a_slab_atom_Å": 0.26, "wavenumbers_cm-1": "706i 58 65 85 100 131 143 148 157 180 203 237 259 280 295 303 319 347 356 395 401 432 445 526 562 583 617 643 697 733 899 1006 1179 1200 1210 1243 1337 1359 1362 1389 1398 1406 1415 1424 1737 2769 2882 2902 2910 2924 2941 2973 2977 2978 2988 2994 3069", "structure_Å": "Ta1 0.00 0.00 1.69; C2 -2.32 0.40 2.48; H3 -2.80 1.32 2.86; H4 -2.98 -0.04 1.72; H5 -2.21 -0.27 3.34; C6 0.08 0.38 4.00; H7 -0.37 1.37 4.15; H8 -0.52 -0.34 4.59; H9 1.08 0.42 4.44; C10 2.04 -1.48 2.22; H11 2.00 -2.49 2.66; H12 1.52 -0.86 3.00; H13 3.07 -1.10 2.27; C14 -0.94 -2.15 2.23; H15 -2.00 -2.28 2.48; H16 -0.48 -3.15 2.15; H17 -0.46 -1.72 3.13; Cl18 1.85 1.84 2.30; H19 -1.39 1.23 1.95; Ta(s) 0.38 0.08 -1.24; Al(s) -0.97 2.23 0.14; Al(s) 1.78 -1.90 0.22; Al(s) 1.79 2.20 0.07; Al(s) -1.03 -2.09 0.11"}}, "notes_on_the_results": {"doubts": ["The minimum just before the top, with the reactants side by side, lies 0.16 eV below them apart, so the barrier from there is that much higher."]}, "run_times": ["a search for a fragment's poses with the learned potential PET-MAD (102 atoms): 1,312 s on 16 vCPUs (AMD EPYC).", "a search for a step's saddles with the learned potential PET-MAD (103 atoms): 2,252 s on 16 vCPUs (AMD EPYC).", "rev-vdW-DF2 search for a saddle and its ends in our DFT code, with the learned potential PET-MAD choosing the steps, 2 runs (103 atoms): 991 to 1,550 s each on 16 vCPUs (AMD EPYC, Intel Xeon).", "rev-vdW-DF2 relaxation of a slab in our DFT code (84 atoms): 35 s on 16 vCPUs (AMD EPYC).", "rev-vdW-DF2 single point on a slab in our DFT code, with a search for lower electronic states, 3 runs (84 to 103 atoms): 17 to 275 s each on 16 vCPUs (AMD EPYC).", "r²SCAN+rVV10 single point on a slab in our DFT code, with a search for lower electronic states, 2 runs (84 to 103 atoms): 101 to 274 s each on 16 vCPUs (AMD EPYC, Intel Xeon).", "optB88-vdW single point on a slab in our DFT code, with a search for lower electronic states, 2 runs (84 to 103 atoms): 38 to 83 s each on 16 vCPUs (AMD EPYC).", "RPBE single point on a slab in our DFT code, with a search for lower electronic states, 2 runs (84 to 103 atoms): 43 to 125 s each on 16 vCPUs (AMD EPYC, Intel Xeon).", "searches for saddles and their ends with a learned potential, and not DFT (103 atoms): 19 s on one shared H100.", "rev-vdW-DF2 force constants of an adsorbate by finite differences in our DFT code, 4 runs (103 atoms): 458 to 1,235 s each on 16 vCPUs (AMD EPYC, Intel Xeon)."]}